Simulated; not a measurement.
{"formula": "TiCoRuSi", "space_group": "F-43m", "property": "altermagnetism and spin splitting", "method": {"name": "r²SCAN", "program": "dft", "known_error": "Its classing of a given order agreed with a second analysis for all 137 antiferromagnets in our tests, so it is as sure as the calculated order and structure."}, "notes": ["The remaining notes are on the crystal's structure and ground state.", "r²SCAN puts the magnetic metals Cr, Fe and Co too low in energy beside many of their compounds, so one that has been made can seem unstable, most of all where that element is among its competing phases.", "r²SCAN can give a metal moments that are too large, or that the real one lacks, and can choose the wrong order."], "structure": {"cell": {"a": 5.862}, "sites": [["Ti", "4a", 0, 0, 0], ["Co", "4c", 0.25, 0.25, 0.25], ["Ru", "4d", 0.75, 0.75, 0.75], ["Si", "4b", 0.5, 0.5, 0.5]], "relaxed_in": "r²SCAN", "starting_structure": "a calculated one from the Open Quantum Materials Database"}, "values": {"is_altermagnet": false, "largest_spin_moment_within_a_sphere_μB": 1.26}, "ground_state": {"method": "r²SCAN", "program": "dft", "energy_above_hull_meV_per_atom": 90, "magnetic_order": "antiferromagnetic"}, "notes_on_the_results": {"notes": ["In the calculated order, spins are opposed in 2/3 of the Co–Co pairs at 4.14 Å and in none at 5.86 Å. The real crystal's pattern can be another.", "It isn't an altermagnet, since a translation takes one spin's atoms to the other's, which makes the two spins' bands the same at every k-point. None of the orders that were searched is one."]}}